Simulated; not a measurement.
{"formula": "Ca2PdCu", "space_group": "P2_1/m", "property": "relaxed structure and formation energy", "method": {"name": "r²SCAN", "program": "dft", "known_error": "On alloys and other crystals with few anions or none in our tests, it missed measured formation enthalpies by 0.05 eV per atom and volumes by 1.5% on average. Its competing phases and elements may have used one too. Put on one zero, their energies agreed within 0.13 meV per atom in nine of ten, but about one magnetic run in fifty ended in another state."}, "notes": ["A learned potential took the relaxation's first steps, and DFT finished it. No distortion of lower symmetry was looked for, except any that an order of spins or orbitals brings, so the crystal may be unstable against one.", "The hull is built from a list of measured and predicted phases of these elements, in the same method. Most of those were relaxed by a learned potential and then loosely by DFT, which in a few left the potential's cell as it was.", "In our tests the cohesive energies of 22 transition metals missed by 0.4 eV per atom on average, and a compound carries its elements' errors in proportion.", "The states at the Fermi level are averaged over about 0.1 eV.", "A label such as Ca1 counts that element's sites, in the structure's order.", "The formation energy is relative to fcc Ca, fcc Pd (ferromagnetic in r²SCAN, unlike the real metal; the moments lower it by about 10 meV per atom) and fcc Cu."], "values": {"formation_energy_eV_per_atom": -0.426, "energy_above_hull_meV_per_atom": 8, "cohesive_energy_eV_per_atom": 3.47, "band_gap_eV": 0.0, "states_at_fermi_level_per_eV_per_atom": 0.37, "unenhanced_sommerfeld_coefficient_mJ_per_K2_per_mol_of_atoms": 0.87, "density_g_per_cm3": 4.42, "volume_Å3_per_atom": 23.49, "magnetic_order": "none", "dimensions_of_bonding": 3, "is_polar": false, "nearest_neighbours_Å": {"Pd–Cu": 2.56, "Ca–Cu": 3.01}, "neighbours": {"Ca1": "3 Cu (1 at 3.03 and 2 at 3.07 Å), 4 Pd (1 at 3.04, 2 at 3.06 and 1 at 3.17 Å) and 6 Ca (4 at 3.74 and 2 at 3.77 Å)", "Ca2": "4 Cu (1 at 3.01, 2 at 3.07 and 1 at 3.17 Å), 3 Pd (1 at 3.02 and 2 at 3.05 Å) and 6 Ca (2 at 3.70, 2 at 3.77 and 2 at 3.81 Å)", "Pd": "2 Cu at 2.56 Å (113° apart) and 7 Ca at 3.02 to 3.17 Å", "Cu": "2 Pd at 2.56 Å (113° apart) and 7 Ca at 3.01 to 3.17 Å"}, "lowest_mixture_of_other_formulas": [{"formula": "Ca3Pd2", "space_group": "R-3", "share_of_atoms": 0.4, "formation_energy_eV_per_atom": -0.621, "structure_is_from": "the Materials Project"}, {"formula": "CaCu5", "space_group": "P6/mmm", "share_of_atoms": 0.3, "formation_energy_eV_per_atom": -0.115, "structure_is_from": "the Materials Project"}, {"formula": "Ca7Pd3", "space_group": "Pnma", "share_of_atoms": 0.3, "formation_energy_eV_per_atom": -0.503, "structure_is_by_analogy": true}], "energy_above_that_mixture_meV_per_atom": 8}, "structure": {"cell": {"a": 5.776, "b": 4.26, "c": 8.164, "beta": 110.72}, "sites": [["Ca", "2e", 0.2151, 0.25, 0.4311], ["Ca", "2e", 0.2205, 0.25, 0.9279], ["Pd", "2e", 0.6291, 0.25, 0.2822], ["Cu", "2e", 0.633, 0.25, 0.783]], "relaxed_in": "r²SCAN", "before_relaxation": {"source": "a calculated one from the Open Quantum Materials Database", "space_group": "P2_1/m", "cell": {"a": 5.766, "b": 4.343, "c": 8.091, "beta": 110.34}, "sites": [["Ca", "2e", 0.2153, 0.25, 0.4314], ["Ca", "2e", 0.2209, 0.25, 0.9286], ["Pd", "2e", 0.634, 0.25, 0.283], ["Cu", "2e", 0.6364, 0.25, 0.7835]]}}, "notes_on_the_results": {"notes": ["Learned potentials relaxed some other structures of this formula and put them higher, and DFT didn't calculate them. The nearest is in space group Fm-3m, and is estimated to lie about 85 meV per atom higher.", "The relaxed crystal is itself among the listed phases, one from OQMD.", "No lower state came from starting with parallel spins."]}, "run_times": {"relaxation_and_ground_state": ["The learned potential PET-MAD, first guess at the structure, which DFT may not use (8 atoms): 11 s on 4 vCPUs (AMD EPYC).", "r²SCAN single point, 5 runs (8 atoms): from 11 s (180 k-points, spin-polarised, light settings) to 67 s (480 k-points) on 4 vCPUs, summing to 2.1 min.", "r²SCAN relaxation (8 atoms, 240 k-points, 5 steps): 11 s on 16 vCPUs (Intel Xeon).", "r²SCAN single point with band energies (8 atoms, 240 k-points, bands at 327 k-points): 19 s on 4 vCPUs (AMD EPYC 9R45).", "Together these used 13 vCPU-minutes."]}}